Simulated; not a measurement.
{"formula": "Y2Ge3", "space_group": "Immm", "property": "shifts of the vibrations at Γ with pressure", "method": {"name": "harmonic modes at Γ, from force constants by perturbation theory in r²SCAN, in cells with 2% less and more volume, with the shape and atoms relaxed", "program": "The DFT code, with our own scripts for the modes and their slopes", "known_error": "In our only test on a metal, Sb, the slope was nearly twice the measured one, while in 14 insulators without moments, half of 62 measured slopes, all under 10 cm⁻¹ per GPa, were met within 0.4."}, "notes": ["A Grüneisen parameter is −d ln ν/d ln V, and a slope is that times the frequency over the bulk modulus, both at zero pressure and 0 K.", "In our tests, two codes' Grüneisen parameters differed by up to 0.15 for lines above 170 cm⁻¹, and mostly by up to 0.4 for those from 90 to 150, and none under 90 was compared. For a line near 90 cm⁻¹ that pressure softens fast, they were −5.9 and −4.4.", "In our tests on 20 non-magnetic metals in r²SCAN, 1.5 times the k-points along each axis changed the highest line's Grüneisen parameter by 3% or less in 18, and by 10 and 14% in the other two.", "The k-points can move a metal's low modes far: in our tests a denser mesh raised one by half in one metal, and made a large imaginary one real in another.", "Wavevectors q are in the reciprocal axes of the conventional cell."], "caution": "Some of these results are doubtful; see the notes after them.", "structure": {"cell": {"a": 4.062, "b": 6.418, "c": 8.362}, "sites": [["Y", "4i", 0, 0, 0.2732], ["Ge", "2b", 0, 0.5, 0.5], ["Ge", "4g", 0, 0.3022, 0]], "relaxed_in": "r²SCAN", "starting_structure": "a calculated one from the Alexandria database"}, "values": {"highest_mode_slope_cm-1_per_GPa": 4.8, "highest_mode_gruneisen_parameter": 1.58, "least_gruneisen_parameter_of_modes_from_50_cm-1": 0.3, "modes": [{"frequency_cm-1": 75, "symmetry": "B2u", "allowed_in": "infrared", "gruneisen_parameter": 4.2, "slope_cm-1_per_GPa": 4.0, "kinetic_energy_and_motion": "Ge 79%, Y 21%; stretches Ge–Ge"}, {"frequency_cm-1": 114, "symmetry": "B3g", "allowed_in": "Raman", "gruneisen_parameter": 0.3, "slope_cm-1_per_GPa": 0.5, "kinetic_energy_and_motion": "Y 51%, Ge 49%"}, {"frequency_cm-1": 129, "symmetry": "B1g", "allowed_in": "Raman", "gruneisen_parameter": 1.8, "slope_cm-1_per_GPa": 3.0, "kinetic_energy_and_motion": "Ge 100%; stretches Ge–Ge"}, {"frequency_cm-1": 134, "symmetry": "B2u", "allowed_in": "infrared", "gruneisen_parameter": 1.9, "slope_cm-1_per_GPa": 3.3, "kinetic_energy_and_motion": "Ge 66%, Y 34%; stretches Ge–Ge"}, {"frequency_cm-1": 140, "symmetry": "B2g", "allowed_in": "Raman", "gruneisen_parameter": 1.9, "slope_cm-1_per_GPa": 3.3, "kinetic_energy_and_motion": "Y 100%"}, {"frequency_cm-1": 144, "symmetry": "Ag", "allowed_in": "Raman", "gruneisen_parameter": 1.4, "slope_cm-1_per_GPa": 2.6, "kinetic_energy_and_motion": "Y 81%, Ge 19%"}, {"frequency_cm-1": 149, "symmetry": "B3u", "allowed_in": "infrared", "gruneisen_parameter": 2.4, "slope_cm-1_per_GPa": 4.5, "kinetic_energy_and_motion": "Ge 97%; stretches Ge–Ge"}, {"frequency_cm-1": 151, "symmetry": "B1u", "allowed_in": "infrared", "gruneisen_parameter": 0.8, "slope_cm-1_per_GPa": 1.5, "kinetic_energy_and_motion": "Ge 98%"}, {"frequency_cm-1": 163, "symmetry": "B3u", "allowed_in": "infrared", "gruneisen_parameter": 1.8, "slope_cm-1_per_GPa": 3.8, "kinetic_energy_and_motion": "Y 52%, Ge 48%"}, {"frequency_cm-1": 181, "symmetry": "B3g", "allowed_in": "Raman", "gruneisen_parameter": 2.71, "slope_cm-1_per_GPa": 6.2, "kinetic_energy_and_motion": "Ge 51%, Y 49%"}, {"frequency_cm-1": 221, "symmetry": "B1u", "allowed_in": "infrared", "gruneisen_parameter": 1.65, "slope_cm-1_per_GPa": 4.6, "kinetic_energy_and_motion": "Y 54%, Ge 46%"}, {"frequency_cm-1": 236, "symmetry": "Ag", "allowed_in": "Raman", "gruneisen_parameter": 1.58, "slope_cm-1_per_GPa": 4.8, "kinetic_energy_and_motion": "Ge 81%, Y 19%; stretches Ge–Ge"}], "bulk_modulus_GPa": 79, "percent_change_of_axes_for_1_percent_of_volume": {"a": 0.33, "b": 0.42, "c": 0.25}}, "ground_state": {"method": "r²SCAN", "program": "dft", "energy_above_hull_meV_per_atom": 25, "magnetic_order": "none"}, "notes_on_the_results": {"notes": ["If it's really a metal, free electrons largely hide the infrared lines.", "Its harmonic spectrum, by frozen waves, has a mode of 37i cm⁻¹ at q = (1/2, 1/2, 0), so the crystal may distort at 0 K, and all of this is for the undistorted structure.", "The remaining notes are on the crystal's structure and ground state.", "The crystal lies 25 meV per atom above another structure of this formula, one from our own calculations in space group Fmmm."]}, "run_times": {"this_property": ["r²SCAN relaxation in a fixed cell, 6 runs (5 atoms, 768 k-points): from 6 s (3 steps) to 8 s (2 steps) on 16 vCPUs (AMD EPYC), summing to 42 s.", "r²SCAN DFPT Γ-point phonons with their ground state, 3 runs (5 atoms, 768 k-points): 2.2 to 2.9 min each on 16 vCPUs (AMD EPYC), summing to 7.8 min.", "Together these used 2.3 vCPU-hours."]}}